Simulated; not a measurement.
{"material": "amorphous SiO₂/largely crystalline HfO₂ with an oxide layer of 50% Dy and 50% Pa", "family": "dipole layers between amorphous silica and largely crystalline hafnia", "design": {"dopant": "Dy", "codopant": "Pa", "share": 50}, "added_cations_1e14_per_cm2": {"Dy": 3.63, "Pa": 3.63}, "method": "Learned potentials made this structure. NEP89 quenched the two films, and PET-MAD relaxed them, and then, with every mass set to 25 u, melted the middle of the stack at 5000 K, held it at 3200 K for 4.5 ps, cooled it to 1400 K in 9 ps and then to 100 K, and relaxed it. r²SCAN in our DFT code at 500 eV (PAW, Γ point, dipole correction) then relaxed it for up to 12 steps, towards 0.12 eV/Å. Atoms tagged 0 stayed where the potentials put them, and those tagged 2 moved as one body. The undoped stacks' and crystalline oxides' values were calculated beforehand in our DFT code, with the same PAW files. A threshold shift is the vacuum step of a blank, which is the same stack with a layer of HfO₂, less this stack's. The learned potential is poor for open 4f shells, so it melted Y in place of Dy, and only the DFT relaxation tells the two apart. There Dy is trivalent, with its 4f electrons held in the core, so their levels are left out of the gap.", "check_against_measurements": "This method missed its check: for six elements, differences between mean shifts were 0.32 V off, where 0.25 was allowed and predicting no change gives 0.44. That supports a large change's direction, and not its size. The other quantities are unchecked. Measured with Dy alone, in other stacks: about −0.25 V from a 1 nm cap, of which an unknown share reached the interface (Van Elshocht et al., Journal of Vacuum Science and Technology B 27, 209, 2009). No measured shift was compared for Pa.", "limits": "There is no silicon channel, gate metal or fixed charge, and the layer was put at the interface by hand. The potentials have no explicit long-range electrostatics. PET-MAD's energies favour large dipoles more than r²SCAN's do, so it probably exaggerates differences between layers. The slab's free faces can set its gap. The melt's height is fixed by an assumed volume for each oxide, which the added thickness mostly repeats.", "note": "This is one small glass. Its step scatters from glass to glass by 0.6 to 1.2 V, depending on the layer, so only the mean of many is a prediction. A state's shares are as our DFT code divides it among the atoms, and another division would give other shares.", "caution": "Some of these results are doubtful; see the notes after them.", "zero_of_the_shifts": "The blank only adds HfO₂ to HfO₂, which should shift nothing, yet its vacuum step lies 0.26 ± 0.05 V from that of the stack with no layer, for an unknown cause. So the zero of these shifts is unsure by about that much, and those from the blank were mostly more negative than the measured ones. This layer's mean shift is negative from the blank and positive from the stack with no layer, so the calculation doesn't show which way it moves a threshold.", "threshold_shift_of_all_cells_V": {"mean": -0.192, "standard_error": 0.068, "cells": 128, "mean_from_the_stack_with_no_layer": 0.073}, "r2SCAN": {"vacuum_step_hafnia_less_silica_eV": -1.92, "slab_gap_eV": 2.581, "highest_filled_state_shares": {"O": 0.95, "Si": 0.04, "Hf": 0.0, "Dy": 0.01, "Pa": 0.0}, "lowest_empty_state_shares": {"O": 0.09, "Si": 0.0, "Hf": 0.0, "Dy": 0.0, "Pa": 0.91}, "threshold_shift_V": 0.581, "largest_force_left_eV_per_angstrom": 0.886, "dopants": {"Dy": {"effective_coordination_number": 5.57, "oxygen_bond_angstrom": 2.267, "share_of_its_oxygens_on_Si": 0.43, "share_of_its_oxygens_on_Hf": 0.52}, "Pa": {"effective_coordination_number": 5.4, "oxygen_bond_angstrom": 2.187, "share_of_its_oxygens_on_Si": 0.38, "share_of_its_oxygens_on_Hf": 0.48}}, "Si_O_Si_bridges": 41, "oxygens_on_one_Si": 14, "O_O_bonds": 0}, "structure_from_the_learned_potentials": {"cell_angstrom": [10.5, 10.5, 30.0], "elements": "O Si O O O O Si O O O Si O O O Si O O Si O Si O Si O O O Si O Si Si O Si Si O O O O Si O O O O O Si O O O O O Si Si Si Si O O O O O O O O Si O O Si Si Si O O Si O Si O Hf O O O Hf Hf Hf O O O Hf Hf O O O Hf Hf O O Hf O O O O Hf O O Hf Hf Hf O O O O O O Hf O Hf O O O O O Hf O Hf Hf O Hf O Hf O O O O O O Hf O Hf O O O O O Hf Hf O O O O O O Dy O O Dy O O O O Pa Pa O O O Dy Pa O O O Dy O Pa O", "tags": "101011110110010110111010100010111101110000100001001010100100000101101100222222211122122112121111122112221122211121212121212121212211221212111211111111111111111111111111", "positions_angstrom": [[7.686, 4.498, 12.655], [9.276, 6.598, 9.009], [0.073, 8.983, 12.984], [2.996, 5.014, 5.292], [7.972, 3.369, 10.354], [6.071, 7.191, 12.483], [2.831, 6.048, 13.373], [7.442, 7.481, 16.385], [1.563, 6.036, 7.023], [8.752, 5.971, 10.473], [1.653, 8.852, 12.888], [9.256, 2.443, 7.576], [2.486, 1.594, 9.016], [5.805, 9.504, 17.26], [8.118, 1.306, 7.465], [8.115, 8.358, 13.657], [6.309, 9.899, 12.451], [5.619, 5.34, 8.563], [4.015, 0.042, 11.534], [3.598, 9.276, 10.656], [10.077, 4.07, 11.812], [3.418, 9.474, 7.546], [5.97, 1.753, 11.211], [8.483, 7.932, 8.49], [5.932, 5.235, 17.432], [4.455, 5.193, 5.995], [5.246, 6.572, 5.632], [1.819, 4.564, 6.359], [7.504, 3.83, 14.117], [4.248, 5.209, 7.653], [5.306, 0.688, 12.259], [1.385, 2.465, 9.842], [1.585, 5.084, 13.103], [2.019, 3.417, 11.037], [0.328, 7.123, 8.955], [4.606, 8.014, 10.575], [6.007, 8.222, 16.245], [1.044, 2.474, 13.331], [0.644, 3.569, 8.864], [4.739, 2.2, 7.709], [10.146, 8.079, 6.581], [4.772, 8.794, 6.97], [6.607, 8.539, 13.255], [6.522, 4.073, 8.044], [7.016, 1.912, 6.431], [3.622, 9.763, 9.149], [6.17, 6.789, 8.091], [8.376, 0.934, 11.376], [5.922, 2.996, 6.953], [5.887, 7.631, 6.717], [7.43, 1.807, 10.447], [8.675, 8.676, 7.065], [2.212, 8.744, 11.359], [8.685, 10.321, 7.114], [0.474, 1.375, 10.536], [0.257, 4.085, 6.256], [2.465, 3.141, 6.881], [5.847, 8.914, 14.744], [2.119, 8.528, 7.399], [7.323, 1.287, 8.88], [10.026, 3.853, 7.71], [3.101, 0.407, 6.813], [5.366, 3.873, 5.693], [5.046, 6.665, 11.318], [0.922, 7.451, 7.462], [8.619, 4.522, 11.285], [7.424, 2.224, 14.436], [9.201, 5.213, 8.11], [1.087, 3.763, 12.318], [5.496, 5.545, 10.191], [3.167, 1.871, 7.561], [7.318, 8.254, 6.227], [9.708, 2.453, 23.178], [8.353, 9.457, 24.639], [3.102, 5.953, 24.649], [8.352, 5.952, 24.64], [9.72, 5.952, 23.172], [7.051, 4.2, 24.278], [9.72, 9.454, 23.17], [8.082, 5.827, 18.982], [2.224, 6.221, 17.024], [7.004, 6.088, 21.117], [1.806, 7.703, 24.279], [7.058, 7.704, 24.27], [4.053, 5.91, 21.1], [8.294, 0.717, 22.689], [5.903, 2.455, 24.707], [0.17, 2.324, 18.804], [0.785, 6.255, 18.425], [3.044, 4.195, 22.698], [3.77, 6.034, 12.076], [1.798, 0.705, 24.286], [1.924, 8.226, 18.656], [9.893, 7.736, 19.055], [3.643, 5.582, 14.669], [4.568, 7.786, 19.215], [5.434, 9.651, 19.293], [0.65, 2.453, 24.708], [5.573, 4.201, 22.894], [5.153, 2.455, 19.127], [2.559, 4.266, 20.502], [4.468, 5.953, 23.176], [0.324, 4.201, 22.896], [5.912, 5.958, 24.698], [1.445, 0.677, 18.916], [9.155, 2.491, 20.73], [3.057, 7.705, 22.694], [5.572, 0.707, 22.894], [4.456, 2.454, 23.185], [1.531, 2.488, 20.6], [2.749, 0.796, 20.57], [9.621, 5.855, 21.1], [5.914, 9.452, 24.7], [4.068, 0.683, 19.01], [5.583, 7.705, 22.882], [9.456, 0.498, 18.965], [7.051, 0.706, 24.277], [6.529, 0.989, 19.647], [4.468, 9.455, 23.178], [0.386, 9.487, 19.397], [3.094, 2.456, 24.667], [3.013, 7.772, 20.553], [8.295, 4.194, 22.69], [8.217, 4.413, 20.609], [0.661, 5.957, 24.703], [0.502, 1.994, 16.752], [3.102, 9.456, 24.65], [4.112, 2.45, 20.988], [0.324, 0.708, 22.895], [3.043, 0.717, 22.699], [8.436, 7.473, 20.545], [3.17, 10.33, 16.13], [1.8, 4.2, 24.285], [8.345, 2.455, 24.658], [3.851, 4.136, 18.924], [0.335, 7.704, 22.885], [8.009, 0.345, 16.162], [8.308, 7.705, 22.685], [8.237, 0.54, 20.514], [9.047, 2.007, 15.89], [9.52, 9.421, 21.051], [0.66, 9.45, 24.701], [6.503, 3.722, 19.874], [9.969, 5.986, 16.886], [7.185, 9.063, 20.105], [2.311, 7.592, 13.779], [9.264, 9.163, 15.192], [1.75, 6.17, 20.283], [3.092, 2.942, 15.562], [10.178, 0.632, 12.295], [4.651, 7.355, 16.413], [8.862, 4.062, 15.066], [4.271, 9.558, 21.049], [2.151, 10.253, 13.582], [2.655, 8.23, 16.412], [4.409, 4.396, 16.228], [1.719, 9.46, 20.891], [4.867, 1.25, 13.708], [0.89, 4.246, 18.907], [5.555, 5.797, 19.541], [8.106, 5.286, 16.891], [5.363, 2.502, 17.065], [6.318, 4.549, 14.963], [0.732, 8.835, 16.204], [5.856, 0.813, 15.567], [10.13, 0.715, 14.652], [1.876, 1.25, 15.07], [8.858, 3.165, 17.685]]}, "structure_after_r2SCAN": {"cell_angstrom": [10.5, 10.5, 30.0], "elements": "O Si O O O O Si O O O Si O O O Si O O Si O Si O Si O O O Si O Si Si O Si Si O O O O Si O O O O O Si O O O O O Si Si Si Si O O O O O O O O Si O O Si Si Si O O Si O Si O Hf O O O Hf Hf Hf O O O Hf Hf O O O Hf Hf O O Hf O O O O Hf O O Hf Hf Hf O O O O O O Hf O Hf O O O O O Hf O Hf Hf O Hf O Hf O O O O O O Hf O Hf O O O O O Hf Hf O O O O O O Dy O O Dy O O O O Pa Pa O O O Dy Pa O O O Dy O Pa O", "tags": "101011110110010110111010100010111101110000100001001010100100000101101100222222211122122112121111122112221122211121212121212121212211221212111211111111111111111111111111", "positions_angstrom": [[7.829, 4.493, 12.501], [9.276, 6.598, 9.009], [0.485, 8.707, 13.192], [2.996, 5.014, 5.292], [8.241, 3.355, 10.252], [6.696, 7.455, 12.206], [3.209, 6.042, 13.272], [8.042, 7.577, 15.885], [1.563, 6.036, 7.023], [8.88, 5.987, 10.49], [2.056, 8.76, 12.993], [9.256, 2.443, 7.576], [2.486, 1.594, 9.016], [6.36, 9.467, 16.937], [8.118, 1.306, 7.465], [8.557, 9.172, 13.191], [6.282, 10.116, 12.208], [5.619, 5.34, 8.563], [4.03, 0.288, 11.401], [3.781, 9.382, 10.659], [10.279, 4.094, 11.851], [3.418, 9.474, 7.546], [6.067, 2.016, 11.182], [8.483, 7.932, 8.49], [6.627, 5.408, 17.163], [4.455, 5.193, 5.995], [5.246, 6.572, 5.632], [1.819, 4.564, 6.359], [7.758, 3.774, 13.932], [4.248, 5.209, 7.653], [5.32, 0.926, 12.14], [1.411, 2.476, 9.852], [1.827, 5.414, 12.724], [2.174, 3.494, 10.9], [0.328, 7.123, 8.955], [4.905, 8.222, 10.581], [6.555, 8.233, 15.867], [1.705, 2.856, 13.428], [0.644, 3.569, 8.864], [4.739, 2.2, 7.709], [10.146, 8.079, 6.581], [4.772, 8.794, 6.97], [7.03, 8.906, 12.918], [6.522, 4.073, 8.044], [7.016, 1.912, 6.431], [3.622, 9.763, 9.149], [6.17, 6.789, 8.091], [8.399, 0.887, 11.254], [5.922, 2.996, 6.953], [5.887, 7.631, 6.717], [7.518, 1.879, 10.396], [8.675, 8.676, 7.065], [2.486, 8.722, 11.433], [8.685, 10.321, 7.114], [0.585, 1.417, 10.705], [0.257, 4.085, 6.256], [2.465, 3.141, 6.881], [6.363, 9.058, 14.451], [2.119, 8.528, 7.399], [7.323, 1.287, 8.88], [10.026, 3.853, 7.71], [3.101, 0.407, 6.813], [5.366, 3.873, 5.693], [5.475, 6.871, 11.242], [0.922, 7.451, 7.462], [8.84, 4.502, 11.217], [7.684, 2.175, 14.214], [9.201, 5.213, 8.11], [1.357, 3.93, 12.226], [5.704, 5.63, 10.176], [3.167, 1.871, 7.561], [7.318, 8.254, 6.227], [10.398, 2.574, 22.795], [9.043, 9.578, 24.255], [3.793, 6.074, 24.265], [9.043, 6.073, 24.257], [10.411, 6.073, 22.788], [7.742, 4.321, 23.894], [10.411, 9.575, 22.786], [8.78, 5.939, 18.626], [2.834, 6.412, 16.658], [7.743, 6.2, 20.786], [2.496, 7.823, 23.895], [7.748, 7.824, 23.886], [4.716, 6.009, 20.739], [8.985, 0.838, 22.305], [6.593, 2.576, 24.323], [0.799, 2.43, 18.441], [1.401, 6.334, 18.044], [3.735, 4.316, 22.314], [4.304, 6.242, 12.142], [2.488, 0.826, 23.902], [2.658, 8.326, 18.314], [10.582, 7.836, 18.681], [3.886, 5.199, 14.446], [5.252, 7.868, 18.877], [6.11, 9.734, 18.965], [1.341, 2.574, 24.324], [6.264, 4.322, 22.51], [5.88, 2.545, 18.826], [3.247, 4.376, 20.149], [5.159, 6.074, 22.792], [1.015, 4.321, 22.512], [6.603, 6.079, 24.315], [2.12, 0.835, 18.534], [9.867, 2.583, 20.344], [3.747, 7.826, 22.311], [6.263, 0.828, 22.51], [5.146, 2.575, 22.802], [2.208, 2.622, 20.231], [3.406, 0.913, 20.19], [10.34, 5.971, 20.72], [6.604, 9.572, 24.316], [4.762, 0.783, 18.673], [6.274, 7.826, 22.498], [10.11, 0.601, 18.558], [7.742, 0.827, 23.894], [7.221, 1.068, 19.283], [5.158, 9.576, 22.794], [1.078, 9.607, 18.894], [3.784, 2.577, 24.283], [3.678, 7.878, 20.175], [8.986, 4.315, 22.306], [8.945, 4.516, 20.225], [1.352, 6.078, 24.319], [0.966, 1.994, 16.399], [3.792, 9.577, 24.266], [4.775, 2.592, 20.62], [1.015, 0.828, 22.511], [3.734, 0.838, 22.316], [9.151, 7.591, 20.175], [3.872, 10.476, 15.942], [2.49, 4.321, 23.901], [9.035, 2.576, 24.274], [4.543, 4.276, 18.55], [1.025, 7.825, 22.502], [8.508, 0.38, 15.946], [8.998, 7.826, 22.301], [8.942, 0.619, 20.132], [9.533, 2.0, 15.56], [10.232, 9.537, 20.645], [1.351, 9.571, 24.318], [7.196, 3.832, 19.594], [10.548, 6.101, 16.49], [7.884, 9.159, 19.724], [2.822, 7.553, 13.862], [9.786, 9.208, 15.029], [2.434, 6.26, 19.875], [3.587, 2.932, 15.812], [10.104, 0.168, 12.102], [5.218, 7.318, 15.942], [9.191, 4.01, 14.76], [4.953, 9.654, 20.685], [2.607, 10.08, 13.73], [3.238, 8.46, 16.133], [4.896, 4.568, 16.138], [2.391, 9.585, 20.451], [4.898, 1.408, 13.643], [1.504, 4.352, 18.503], [6.278, 5.915, 19.26], [8.71, 5.326, 16.57], [6.045, 2.635, 16.813], [6.637, 4.555, 14.791], [1.244, 9.152, 16.296], [6.226, 0.877, 15.413], [10.532, 0.805, 14.248], [2.515, 1.448, 14.82], [9.446, 3.318, 17.388]]}, "notes_on_the_results": {"known_limit": "Where our DFT code holds a lanthanide's 4f shell in the core, it uses pslibrary's PAW files with an added f projector. That projector was set by agreement with VASP, so a repeat in VASP isn't wholly independent. "}, "run_times": ["melt and quench of 2 cells with the learned potential PET-MAD, 64 runs (168 atoms): 2,068 to 5,717 s each on 4 vCPUs (AMD EPYC, Intel Xeon).", "r²SCAN relaxation in our DFT code, 128 runs (168 atoms): 324 to 1,745 s each on 16 vCPUs (AMD EPYC, Intel Xeon).", "HSE06 single point in our DFT code, 4 runs (168 atoms): 558 to 1,203 s each on 16 vCPUs (AMD EPYC, Intel Xeon)."]}